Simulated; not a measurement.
{"material": "amorphous Zn₀.₈Zr₀.₂O₁.₂ on GaN", "family": "amorphous insulators on GaN and silicon carbide", "design": {"channel": "GaN", "host": "Zn", "guest": "Zr", "share": 0.2, "nitrogen": 0}, "what": "one periodic stack of amorphous Zn₀.₈Zr₀.₂O₁.₂ and GaN(0001), with two interfaces", "formula": "Ga120Zn48Zr12H18N120O81", "method": "Quenched from the melt with the learned potential PET-MAD, and partly relaxed in r²SCAN with the channel's inner planes held. The barriers use this stack's line-up, HSE06 edges for the channel, and dielectric-dependent PBE0 edges for the vibrating glass. The channel is two mirrored halves, whose backs are capped with hydrogen and face each other across a gap.", "check_against_measurements": {"summary": "Barriers for holes were compared with 18 photoemission values from three groups, mostly of simple oxides on GaN. A change of insulator within one group's values was 0.63 eV off, against 1.03 eV for predicting no change, but among the metal oxides alone it was hardly better than predicting no change. Barriers for electrons failed the same check (1.6 eV off, no better than no change), and oxynitrides, the interface's own dipole and the other properties are unchecked.", "properties": {"barrier for holes": {"bar": "missed, with an error in a change of 0.63 eV, where 0.5 was allowed and predicting no change gives 1.03", "least_change_taken_as_resolved": "0.65 eV"}}, "failed": {"barrier for electrons": "an error in a change of 1.63 eV, against a bar of 0.50 and 1.60 for predicting no change"}}, "known_limit": "Against 12 measured cases on GaN and SiC, ten of this method's conduction edges were within about 0.8 eV, as often high as low. MgO's was about 3 eV too low, and that of an oxide of Al and Ti 1.5 eV too high. So a change in the barrier for electrons between insulators was no better than predicting none.", "caveats": ["By our own rule, a cell is partly crystallised if its cations' strongest Bragg peak is over half a perfect crystal's. Glassy ones have 0.15 to 0.4 of it, and some lie between.", "The hybrid's gaps of these glasses can miss those of real films by about 2 eV either way. Silica's is 9.9 eV against a measured 8.9 (Afanas'ev and Stesmans, 2000), and MgO's barriers on GaN are 2.3 eV for holes and 0.1 for electrons, against a measured 1.2 and 2.8 (Supardan and colleagues, 2019)."], "against_photoemission": "This very pair wasn't compared. In the check's ZnO on GaN, the barrier for holes is 0.71 eV below one group's measured value. This design may miss by another amount.", "quench_ps": 13.8, "partly_crystallised": false, "strongest_bragg_peak_of_the_cations": 0.221, "barriers_ev": {"electrons": 0.21, "holes": 0.471}, "r2scan_gap_at_one_k_point_ev": 2.156, "largest_force_left_ev_angstrom": 0.221, "structure_from_learned_potential": {"lattice_angstrom": [[9.567, 5.524, 0.0], [-9.567, 5.524, 0.0], [0.0, 0.0, 49.218]], "sites_fractional": [["Ga", 0.0008, 0.5045, 0.5717], ["Ga", 0.1671, 0.832, 0.5693], ["Ga", 0.001, 0.0054, 0.5688], ["Ga", 0.1705, 0.3375, 0.5702], ["Ga", 0.3322, 0.6675, 0.5687], ["Ga", 0.3303, 0.1653, 0.5692], ["Ga", 0.4993, 0.5043, 0.569], ["Ga", 0.6653, 0.8385, 0.5688], ["Ga", 0.5005, 0.0036, 0.569], ["Ga", 0.6633, 0.3344, 0.5708], ["Ga", 0.8315, 0.6699, 0.5708], ["Ga", 0.8354, 0.1744, 0.5692], ["N", 0.1658, 0.6668, 0.5565], ["N", 0.3324, 0.0005, 0.5566], ["N", 0.1669, 0.1692, 0.5562], ["N", 0.3337, 0.5022, 0.5562], ["N", 0.4998, 0.8367, 0.5563], ["N", 0.4971, 0.335, 0.5572], ["N", 0.6671, 0.6716, 0.5571], ["N", 0.8327, 0.0039, 0.557], ["N", 0.6669, 0.1714, 0.5569], ["N", 0.8306, 0.5023, 0.558], ["N", 0.9992, 0.8349, 0.5577], ["N", 0.0038, 0.3395, 0.5574], ["Ga", 0.1661, 0.6661, 0.5172], ["Ga", 0.3331, 0.9999, 0.5171], ["Ga", 0.167, 0.1674, 0.517], ["Ga", 0.3331, 0.4999, 0.517], ["Ga", 0.4999, 0.8338, 0.5169], ["Ga", 0.4998, 0.3334, 0.5174], ["Ga", 0.6671, 0.6673, 0.5172], ["Ga", 0.8333, 0.0007, 0.5171], ["Ga", 0.6667, 0.1676, 0.5172], ["Ga", 0.8331, 0.5001, 0.518], ["Ga", 0.9998, 0.8332, 0.5176], ["Ga", 0.0011, 0.3348, 0.5177], ["N", 0.0, 0.5, 0.5043], ["N", 0.1667, 0.8333, 0.5043], ["N", 0.0, 0.0, 0.5043], ["N", 0.1667, 0.3333, 0.5043], ["N", 0.3333, 0.6667, 0.5043], ["N", 0.3333, 0.1667, 0.5043], ["N", 0.5, 0.5, 0.5043], ["N", 0.6667, 0.8333, 0.5043], ["N", 0.5, 0.0, 0.5043], ["N", 0.6667, 0.3333, 0.5043], ["N", 0.8333, 0.6667, 0.5043], ["N", 0.8333, 0.1667, 0.5043], ["Ga", 0.0, 0.5, 0.4645], ["Ga", 0.1667, 0.8333, 0.4645], ["Ga", 0.0, 0.0, 0.4645], ["Ga", 0.1667, 0.3333, 0.4645], ["Ga", 0.3333, 0.6667, 0.4645], ["Ga", 0.3333, 0.1667, 0.4645], ["Ga", 0.5, 0.5, 0.4645], ["Ga", 0.6667, 0.8333, 0.4645], ["Ga", 0.5, 0.0, 0.4645], ["Ga", 0.6667, 0.3333, 0.4645], ["Ga", 0.8333, 0.6667, 0.4645], ["Ga", 0.8333, 0.1667, 0.4645], ["N", 0.1667, 0.6667, 0.4515], ["N", 0.3333, 1.0, 0.4515], ["N", 0.1667, 0.1667, 0.4515], ["N", 0.3333, 0.5, 0.4515], ["N", 0.5, 0.8333, 0.4515], ["N", 0.5, 0.3333, 0.4515], ["N", 0.6667, 0.6667, 0.4515], ["N", 0.8333, 1.0, 0.4515], ["N", 0.6667, 0.1667, 0.4515], ["N", 0.8333, 0.5, 0.4515], ["N", 0.0, 0.8333, 0.4515], ["N", 1.0, 0.3333, 0.4515], ["Ga", 0.1667, 0.6667, 0.4118], ["Ga", 0.3333, 1.0, 0.4118], ["Ga", 0.1667, 0.1667, 0.4118], ["Ga", 0.3333, 0.5, 0.4118], ["Ga", 0.5, 0.8333, 0.4118], ["Ga", 0.5, 0.3333, 0.4118], ["Ga", 0.6667, 0.6667, 0.4118], ["Ga", 0.8333, 1.0, 0.4118], ["Ga", 0.6667, 0.1667, 0.4118], ["Ga", 0.8333, 0.5, 0.4118], ["Ga", 0.0, 0.8333, 0.4118], ["Ga", 1.0, 0.3333, 0.4118], ["N", 0.0, 0.5, 0.3988], ["N", 0.1667, 0.8333, 0.3988], ["N", 0.0, 0.0, 0.3988], ["N", 0.1667, 0.3333, 0.3988], ["N", 0.3333, 0.6667, 0.3988], ["N", 0.3333, 0.1667, 0.3988], ["N", 0.5, 0.5, 0.3988], ["N", 0.6667, 0.8333, 0.3988], ["N", 0.5, 0.0, 0.3988], ["N", 0.6667, 0.3333, 0.3988], ["N", 0.8333, 0.6667, 0.3988], ["N", 0.8333, 0.1667, 0.3988], ["Ga", 0.0, 0.5, 0.359], ["Ga", 0.1667, 0.8333, 0.359], ["Ga", 0.0, 0.0, 0.359], ["Ga", 0.1667, 0.3333, 0.359], ["Ga", 0.3333, 0.6667, 0.359], ["Ga", 0.3333, 0.1667, 0.359], ["Ga", 0.5, 0.5, 0.359], ["Ga", 0.6667, 0.8333, 0.359], ["Ga", 0.5, 0.0, 0.359], ["Ga", 0.6667, 0.3333, 0.359], ["Ga", 0.8333, 0.6667, 0.359], ["Ga", 0.8333, 0.1667, 0.359], ["N", 0.1667, 0.6667, 0.346], ["N", 0.3333, 1.0, 0.346], ["N", 0.1667, 0.1667, 0.346], ["N", 0.3333, 0.5, 0.346], ["N", 0.5, 0.8333, 0.346], ["N", 0.5, 0.3333, 0.346], ["N", 0.6667, 0.6667, 0.346], ["N", 0.8333, 1.0, 0.346], ["N", 0.6667, 0.1667, 0.346], ["N", 0.8333, 0.5, 0.346], ["N", 0.0, 0.8333, 0.346], ["N", 1.0, 0.3333, 0.346], ["H", 0.3333, 1.0, 0.3253], ["H", 0.1667, 0.1667, 0.3253], ["H", 0.3333, 0.5, 0.3253], ["H", 0.5, 0.8333, 0.3253], ["H", 0.6667, 0.6667, 0.3253], ["H", 0.6667, 0.1667, 0.3253], ["H", 0.8333, 0.5, 0.3253], ["H", 0.0, 0.8333, 0.3253], ["H", 1.0, 0.3333, 0.3253], ["Ga", 0.9967, 0.4976, 0.9977], ["Ga", 0.1636, 0.8318, 0.9995], ["Ga", 0.9977, 0.9972, 0.0005], ["Ga", 0.164, 0.3297, 0.9998], ["Ga", 0.3301, 0.6617, 0.9999], ["Ga", 0.3317, 0.1657, 0.0018], ["Ga", 0.4954, 0.4958, 0.9993], ["Ga", 0.6674, 0.8326, 0.0013], ["Ga", 0.495, 0.9969, 0.0013], ["Ga", 0.6644, 0.3281, 0.0003], ["Ga", 0.8319, 0.6638, 0.0004], ["Ga", 0.8291, 0.1628, 0.9987], ["N", 0.1633, 0.6641, 0.0118], ["N", 0.3288, 0.9961, 0.0134], ["N", 0.1639, 0.1643, 0.0137], ["N", 0.3299, 0.4966, 0.013], ["N", 0.4962, 0.8299, 0.013], ["N", 0.5005, 0.333, 0.0132], ["N", 0.6646, 0.6623, 0.0129], ["N", 0.8326, 0.0002, 0.0135], ["N", 0.6638, 0.1616, 0.0132], ["N", 0.832, 0.4974, 0.0126], ["N", 0.9976, 0.8297, 0.013], ["N", 0.9966, 0.332, 0.0116], ["Ga", 0.166, 0.6661, 0.0521], ["Ga", 0.3326, 0.9992, 0.053], ["Ga", 0.1661, 0.1666, 0.0529], ["Ga", 0.3331, 0.4995, 0.0526], ["Ga", 0.4994, 0.8326, 0.0528], ["Ga", 0.5007, 0.3339, 0.0528], ["Ga", 0.6663, 0.6657, 0.0526], ["Ga", 0.8336, 0.0007, 0.0528], ["Ga", 0.6669, 0.1661, 0.0527], ["Ga", 0.8337, 0.4997, 0.0524], ["Ga", 0.9999, 0.833, 0.0527], ["Ga", 0.9995, 0.3334, 0.0519], ["N", 0.0, 0.5, 0.0658], ["N", 0.1667, 0.8333, 0.0658], ["N", 0.0, 0.0, 0.0658], ["N", 0.1667, 0.3333, 0.0658], ["N", 0.3333, 0.6667, 0.0658], ["N", 0.3333, 0.1667, 0.0658], ["N", 0.5, 0.5, 0.0658], ["N", 0.6667, 0.8333, 0.0658], ["N", 0.5, 0.0, 0.0658], ["N", 0.6667, 0.3333, 0.0658], ["N", 0.8333, 0.6667, 0.0658], ["N", 0.8333, 0.1667, 0.0658], ["Ga", 0.0, 0.5, 0.1055], ["Ga", 0.1667, 0.8333, 0.1055], ["Ga", 0.0, 0.0, 0.1055], ["Ga", 0.1667, 0.3333, 0.1055], ["Ga", 0.3333, 0.6667, 0.1055], ["Ga", 0.3333, 0.1667, 0.1055], ["Ga", 0.5, 0.5, 0.1055], ["Ga", 0.6667, 0.8333, 0.1055], ["Ga", 0.5, 0.0, 0.1055], ["Ga", 0.6667, 0.3333, 0.1055], ["Ga", 0.8333, 0.6667, 0.1055], ["Ga", 0.8333, 0.1667, 0.1055], ["N", 0.1667, 0.6667, 0.1185], ["N", 0.3333, 1.0, 0.1185], ["N", 0.1667, 0.1667, 0.1185], ["N", 0.3333, 0.5, 0.1185], ["N", 0.5, 0.8333, 0.1185], ["N", 0.5, 0.3333, 0.1185], ["N", 0.6667, 0.6667, 0.1185], ["N", 0.8333, 1.0, 0.1185], ["N", 0.6667, 0.1667, 0.1185], ["N", 0.8333, 0.5, 0.1185], ["N", 0.0, 0.8333, 0.1185], ["N", 1.0, 0.3333, 0.1185], ["Ga", 0.1667, 0.6667, 0.1583], ["Ga", 0.3333, 1.0, 0.1583], ["Ga", 0.1667, 0.1667, 0.1583], ["Ga", 0.3333, 0.5, 0.1583], ["Ga", 0.5, 0.8333, 0.1583], ["Ga", 0.5, 0.3333, 0.1583], ["Ga", 0.6667, 0.6667, 0.1583], ["Ga", 0.8333, 1.0, 0.1583], ["Ga", 0.6667, 0.1667, 0.1583], ["Ga", 0.8333, 0.5, 0.1583], ["Ga", 0.0, 0.8333, 0.1583], ["Ga", 1.0, 0.3333, 0.1583], ["N", 0.0, 0.5, 0.1713], ["N", 0.1667, 0.8333, 0.1713], ["N", 0.0, 0.0, 0.1713], ["N", 0.1667, 0.3333, 0.1713], ["N", 0.3333, 0.6667, 0.1713], ["N", 0.3333, 0.1667, 0.1713], ["N", 0.5, 0.5, 0.1713], ["N", 0.6667, 0.8333, 0.1713], ["N", 0.5, 0.0, 0.1713], ["N", 0.6667, 0.3333, 0.1713], ["N", 0.8333, 0.6667, 0.1713], ["N", 0.8333, 0.1667, 0.1713], ["Ga", 0.0, 0.5, 0.2111], ["Ga", 0.1667, 0.8333, 0.2111], ["Ga", 0.0, 0.0, 0.2111], ["Ga", 0.1667, 0.3333, 0.2111], ["Ga", 0.3333, 0.6667, 0.2111], ["Ga", 0.3333, 0.1667, 0.2111], ["Ga", 0.5, 0.5, 0.2111], ["Ga", 0.6667, 0.8333, 0.2111], ["Ga", 0.5, 0.0, 0.2111], ["Ga", 0.6667, 0.3333, 0.2111], ["Ga", 0.8333, 0.6667, 0.2111], ["Ga", 0.8333, 0.1667, 0.2111], ["N", 0.1667, 0.6667, 0.2241], ["N", 0.3333, 1.0, 0.2241], ["N", 0.1667, 0.1667, 0.2241], ["N", 0.3333, 0.5, 0.2241], ["N", 0.5, 0.8333, 0.2241], ["N", 0.5, 0.3333, 0.2241], ["N", 0.6667, 0.6667, 0.2241], ["N", 0.8333, 1.0, 0.2241], ["N", 0.6667, 0.1667, 0.2241], ["N", 0.8333, 0.5, 0.2241], ["N", 0.0, 0.8333, 0.2241], ["N", 1.0, 0.3333, 0.2241], ["H", 0.3333, 1.0, 0.2448], ["H", 0.1667, 0.1667, 0.2448], ["H", 0.3333, 0.5, 0.2448], ["H", 0.5, 0.8333, 0.2448], ["H", 0.6667, 0.6667, 0.2448], ["H", 0.6667, 0.1667, 0.2448], ["H", 0.8333, 0.5, 0.2448], ["H", 0.0, 0.8333, 0.2448], ["H", 1.0, 0.3333, 0.2448], ["O", 0.2878, 0.5159, 0.6933], ["Zn", 0.423, 0.1999, 0.8444], ["Zr", 0.355, 0.6545, 0.8297], ["O", 0.3411, 0.1681, 0.9648], ["Zn", 0.1694, 0.6745, 0.9438], ["O", 0.1617, 0.8379, 0.9608], ["Zn", 0.3881, 0.5664, 0.9365], ["O", 0.2043, 0.0212, 0.7105], ["O", 0.0355, 0.7055, 0.851], ["Zn", 0.1733, 0.7198, 0.777], ["O", 0.6591, 0.8235, 0.9643], ["Zn", 0.8494, 0.1206, 0.676], ["O", 0.6824, 0.3637, 0.762], ["O", 0.6351, 0.894, 0.8667], ["O", 0.4238, 0.6573, 0.7546], ["O", 0.8312, 0.5439, 0.8086], ["Zn", 0.6595, 0.6669, 0.9491], ["O", 0.4889, 0.3734, 0.8615], ["O", 0.5483, 0.0405, 0.9085], ["Zn", 0.7349, 0.2117, 0.8217], ["O", 0.0221, 0.8799, 0.9032], ["Zn", 0.022, 0.2535, 0.7408], ["Zn", 0.3443, 0.3312, 0.6222], ["O", 0.0941, 0.1609, 0.9163], ["O", 0.5966, 0.6141, 0.6566], ["Zn", 0.916, 0.8688, 0.6784], ["Zn", 0.5935, 0.4544, 0.7462], ["Zn", 0.2888, 0.2023, 0.7268], ["Zr", 0.6668, 0.4921, 0.6335], ["Zn", 0.8424, 0.8595, 0.6247], ["O", 0.5653, 0.0254, 0.7723], ["O", 0.4844, 0.994, 0.9628], ["Zn", 0.9735, 0.141, 0.9467], ["Zn", 0.4809, 0.4603, 0.6813], ["O", 0.664, 0.3539, 0.9112], ["Zn", 0.861, 0.6873, 0.835], ["O", 0.4853, 0.4392, 0.7882], ["Zn", 0.3433, 0.4248, 0.8687], ["Zr", 0.8163, 0.4911, 0.9389], ["O", 0.6631, 0.8476, 0.6083], ["O", 0.4558, 0.4032, 0.7175], ["Zn", 0.2134, 0.9263, 0.6767], ["O", 0.4714, 0.3368, 0.6507], ["O", 0.9926, 0.2946, 0.6532], ["O", 0.8214, 0.1532, 0.9607], ["O", 0.8304, 0.5016, 0.6503], ["Zn", 0.2135, 0.8684, 0.8382], ["O", 0.0033, 0.6327, 0.7556], ["O", 0.9112, 0.7916, 0.7114], ["Zn", 0.01, 0.1906, 0.6228], ["Zn", 0.5103, 0.844, 0.9498], ["Zn", 0.4799, 0.1579, 0.6285], ["O", 0.4849, 0.4936, 0.9616], ["Zr", 0.5019, 0.8597, 0.7457], ["Zr", 0.504, 0.6898, 0.63], ["O", 0.2284, 0.9519, 0.8032], ["Zr", 0.4532, 0.8554, 0.8877], ["Zn", 0.512, 0.9724, 0.6745], ["Zn", 0.0618, 0.9794, 0.7955], ["O", 0.4707, 0.8695, 0.7073], ["Zn", 0.1014, 0.7278, 0.8879], ["O", 0.8733, 0.8346, 0.8099], ["Zn", 0.634, 0.3994, 0.7987], ["O", 0.4986, 0.7475, 0.9161], ["O", 0.684, 0.1036, 0.6597], ["O", 0.2315, 0.4442, 0.8252], ["O", 0.0459, 0.8534, 0.6517], ["Zn", 0.3043, 0.6996, 0.6897], ["O", 0.2541, 0.0461, 0.8577], ["O", 0.2587, 0.7723, 0.9093], ["O", 0.8423, 0.1862, 0.6066], ["Zr", 0.0549, 0.2499, 0.8315], ["O", 0.3781, 0.4254, 0.9109], ["O", 0.9942, 0.5184, 0.9594], ["Zn", 0.3388, 0.8419, 0.6245], ["O", 0.1673, 0.263, 0.8649], ["O", 0.9978, 0.5233, 0.6083], ["O", 0.6887, 0.3211, 0.9634], ["O", 0.1206, 0.1737, 0.8014], ["O", 0.4204, 0.7711, 0.6551], ["O", 0.1854, 0.6534, 0.8103], ["O", 0.1678, 0.753, 0.6981], ["Zn", 0.3236, 0.0043, 0.9448], ["O", 0.5049, 0.0074, 0.6066], ["Zn", 0.8955, 0.3741, 0.6338], ["O", 0.1633, 0.3135, 0.9624], ["O", 0.3114, 0.1196, 0.9128], ["Zn", 0.7683, 0.0871, 0.7732], ["O", 0.7553, 0.7293, 0.8602], ["O", 0.5029, 0.519, 0.607], ["O", 0.6788, 0.6297, 0.9117], ["O", 0.4074, 0.6229, 0.8675], ["O", 0.9544, 0.0357, 0.8532], ["O", 0.0037, 0.0168, 0.6068], ["O", 0.3553, 0.8244, 0.8508], ["Zn", 0.5001, 0.1821, 0.9041], ["Zr", 0.096, 0.828, 0.7284], ["Zn", 0.8723, 0.6896, 0.7786], ["O", 0.7934, 0.0734, 0.8135], ["O", 0.8439, 0.9565, 0.6572], ["Zn", 0.0079, 0.856, 0.9428], ["O", 0.3592, 0.1766, 0.7616], ["O", 0.8303, 0.6597, 0.9613], ["O", 0.5514, 0.1993, 0.8159], ["O", 0.908, 0.278, 0.7652], ["Zn", 0.3441, 0.4964, 0.7308], ["O", 0.1701, 0.8273, 0.607], ["Zr", 0.2795, 0.2645, 0.9372], ["Zn", 0.5694, 0.4463, 0.8959], ["O", 0.9865, 0.2017, 0.7042], ["O", 0.305, 0.8725, 0.7548], ["O", 0.9244, 0.3409, 0.8327], ["Zr", 0.4042, 0.0568, 0.7814], ["Zr", 0.1123, 0.0684, 0.881], ["Zr", 0.7589, 0.8983, 0.8351], ["O", 0.3516, 0.6783, 0.6056], ["Zn", 0.1545, 0.9851, 0.6223], ["Zn", 0.1141, 0.3636, 0.6839], ["Zn", 0.82, 0.839, 0.7407], ["Zn", 0.8545, 0.7144, 0.8917], ["Zn", 0.2932, 0.302, 0.7825], ["O", 0.7149, 0.9296, 0.7477], ["O", 0.6356, 0.3291, 0.6083], ["O", 0.1866, 0.3312, 0.6074], ["Zn", 0.5991, 0.7086, 0.8844], ["O", 0.9923, 0.9913, 0.9635], ["O", 0.0071, 0.8851, 0.7606], ["O", 0.2146, 0.3141, 0.7463], ["O", 0.326, 0.6644, 0.9616], ["O", 0.8171, 0.6787, 0.6094], ["Zn", 0.6579, 0.1466, 0.9449], ["O", 0.5514, 0.7461, 0.8134], ["O", 0.3183, 0.1508, 0.6073], ["O", 0.7041, 0.6536, 0.7583], ["Zn", 0.8755, 0.4305, 0.7599], ["Zn", 0.9975, 0.5368, 0.8262], ["Zn", 0.6787, 0.0368, 0.6237], ["O", 0.372, 0.9987, 0.6535], ["Zn", 0.9927, 0.6753, 0.6288], ["Zn", 0.5551, 0.6388, 0.7823], ["O", 0.9337, 0.5998, 0.9079]]}, "structure_after_r2scan": {"lattice_angstrom": [[9.567, 5.524, 0.0], [-9.567, 5.524, 0.0], [0.0, 0.0, 49.218]], "sites_fractional": [["Ga", 0.0016, 0.5022, 0.5719], ["Ga", 0.1683, 0.8297, 0.5695], ["Ga", 0.0014, 0.0028, 0.5694], ["Ga", 0.1715, 0.3357, 0.5703], ["Ga", 0.3337, 0.6658, 0.5688], ["Ga", 0.3302, 0.1617, 0.5696], ["Ga", 0.4999, 0.5016, 0.569], ["Ga", 0.6659, 0.8364, 0.5695], ["Ga", 0.5012, 0.0015, 0.5695], ["Ga", 0.6629, 0.3316, 0.5711], ["Ga", 0.8315, 0.6669, 0.5713], ["Ga", 0.836, 0.1726, 0.5696], ["N", 0.1666, 0.6644, 0.5565], ["N", 0.3335, 0.9983, 0.5566], ["N", 0.167, 0.1667, 0.5565], ["N", 0.3346, 0.5005, 0.5562], ["N", 0.5013, 0.8356, 0.5564], ["N", 0.4969, 0.332, 0.5573], ["N", 0.6678, 0.6699, 0.5573], ["N", 0.8335, 0.0022, 0.5573], ["N", 0.6677, 0.1694, 0.5571], ["N", 0.8311, 0.5, 0.5583], ["N", 0.9996, 0.8326, 0.558], ["N", 0.0045, 0.3375, 0.5576], ["Ga", 0.1662, 0.6658, 0.5173], ["Ga", 0.3334, 0.9998, 0.5172], ["Ga", 0.167, 0.1671, 0.5172], ["Ga", 0.3331, 0.4998, 0.517], ["Ga", 0.5002, 0.8338, 0.5171], ["Ga", 0.4997, 0.333, 0.5175], ["Ga", 0.6672, 0.6673, 0.5174], ["Ga", 0.8333, 0.0004, 0.5174], ["Ga", 0.6668, 0.1673, 0.5174], ["Ga", 0.8331, 0.4999, 0.5182], ["Ga", 0.9997, 0.8329, 0.5178], ["Ga", 0.0012, 0.3347, 0.5178], ["N", 0.0, 0.5, 0.5043], ["N", 0.1667, 0.8333, 0.5043], ["N", 0.0, 0.0, 0.5043], ["N", 0.1667, 0.3333, 0.5043], ["N", 0.3333, 0.6667, 0.5043], ["N", 0.3333, 0.1667, 0.5043], ["N", 0.5, 0.5, 0.5043], ["N", 0.6667, 0.8333, 0.5043], ["N", 0.5, 0.0, 0.5043], ["N", 0.6667, 0.3333, 0.5043], ["N", 0.8333, 0.6667, 0.5043], ["N", 0.8333, 0.1667, 0.5043], ["Ga", 0.0, 0.5, 0.4645], ["Ga", 0.1667, 0.8333, 0.4645], ["Ga", 0.0, 0.0, 0.4645], ["Ga", 0.1667, 0.3333, 0.4645], ["Ga", 0.3333, 0.6667, 0.4645], ["Ga", 0.3333, 0.1667, 0.4645], ["Ga", 0.5, 0.5, 0.4645], ["Ga", 0.6667, 0.8333, 0.4645], ["Ga", 0.5, 0.0, 0.4645], ["Ga", 0.6667, 0.3333, 0.4645], ["Ga", 0.8333, 0.6667, 0.4645], ["Ga", 0.8333, 0.1667, 0.4645], ["N", 0.1667, 0.6667, 0.4515], ["N", 0.3333, 1.0, 0.4515], ["N", 0.1667, 0.1667, 0.4515], ["N", 0.3333, 0.5, 0.4515], ["N", 0.5, 0.8333, 0.4515], ["N", 0.5, 0.3333, 0.4515], ["N", 0.6667, 0.6667, 0.4515], ["N", 0.8333, 1.0, 0.4515], ["N", 0.6667, 0.1667, 0.4515], ["N", 0.8333, 0.5, 0.4515], ["N", 0.0, 0.8333, 0.4515], ["N", 1.0, 0.3333, 0.4515], ["Ga", 0.1667, 0.6667, 0.4118], ["Ga", 0.3333, 1.0, 0.4118], ["Ga", 0.1667, 0.1667, 0.4118], ["Ga", 0.3333, 0.5, 0.4118], ["Ga", 0.5, 0.8333, 0.4118], ["Ga", 0.5, 0.3333, 0.4118], ["Ga", 0.6667, 0.6667, 0.4118], ["Ga", 0.8333, 1.0, 0.4118], ["Ga", 0.6667, 0.1667, 0.4118], ["Ga", 0.8333, 0.5, 0.4118], ["Ga", 0.0, 0.8333, 0.4118], ["Ga", 1.0, 0.3333, 0.4118], ["N", 0.0, 0.5, 0.3988], ["N", 0.1667, 0.8333, 0.3988], ["N", 0.0, 0.0, 0.3988], ["N", 0.1667, 0.3333, 0.3988], ["N", 0.3333, 0.6667, 0.3988], ["N", 0.3333, 0.1667, 0.3988], ["N", 0.5, 0.5, 0.3988], ["N", 0.6667, 0.8333, 0.3988], ["N", 0.5, 0.0, 0.3988], ["N", 0.6667, 0.3333, 0.3988], ["N", 0.8333, 0.6667, 0.3988], ["N", 0.8333, 0.1667, 0.3988], ["Ga", 0.0, 0.5, 0.359], ["Ga", 0.1667, 0.8333, 0.359], ["Ga", 0.0, 0.0, 0.359], ["Ga", 0.1667, 0.3333, 0.359], ["Ga", 0.3333, 0.6667, 0.359], ["Ga", 0.3333, 0.1667, 0.359], ["Ga", 0.5, 0.5, 0.359], ["Ga", 0.6667, 0.8333, 0.359], ["Ga", 0.5, 0.0, 0.359], ["Ga", 0.6667, 0.3333, 0.359], ["Ga", 0.8333, 0.6667, 0.359], ["Ga", 0.8333, 0.1667, 0.359], ["N", 0.1667, 0.6667, 0.346], ["N", 0.3333, 1.0, 0.346], ["N", 0.1667, 0.1667, 0.346], ["N", 0.3333, 0.5, 0.346], ["N", 0.5, 0.8333, 0.346], ["N", 0.5, 0.3333, 0.346], ["N", 0.6667, 0.6667, 0.346], ["N", 0.8333, 1.0, 0.346], ["N", 0.6667, 0.1667, 0.346], ["N", 0.8333, 0.5, 0.346], ["N", 0.0, 0.8333, 0.346], ["N", 1.0, 0.3333, 0.346], ["H", 0.3333, 1.0, 0.3253], ["H", 0.1667, 0.1667, 0.3253], ["H", 0.3333, 0.5, 0.3253], ["H", 0.5, 0.8333, 0.3253], ["H", 0.6667, 0.6667, 0.3253], ["H", 0.6667, 0.1667, 0.3253], ["H", 0.8333, 0.5, 0.3253], ["H", 0.0, 0.8333, 0.3253], ["H", 1.0, 0.3333, 0.3253], ["Ga", 0.9961, 0.5006, 0.9982], ["Ga", 0.1669, 0.833, 0.9993], ["Ga", 0.0046, 0.0033, 0.0009], ["Ga", 0.1683, 0.3357, 0.9995], ["Ga", 0.333, 0.6649, 0.0003], ["Ga", 0.3346, 0.1688, 0.0011], ["Ga", 0.5006, 0.5017, 0.0002], ["Ga", 0.6732, 0.8381, 0.9994], ["Ga", 0.4987, 0.9997, 0.0], ["Ga", 0.6669, 0.3345, 0.0034], ["Ga", 0.8341, 0.6673, 0.0003], ["Ga", 0.8308, 0.1673, 0.9982], ["N", 0.1655, 0.6659, 0.0122], ["N", 0.3326, 0.9987, 0.013], ["N", 0.1684, 0.17, 0.0137], ["N", 0.3333, 0.5007, 0.0135], ["N", 0.5025, 0.8339, 0.0122], ["N", 0.4998, 0.3353, 0.0139], ["N", 0.6697, 0.6705, 0.013], ["N", 0.8372, 0.0045, 0.0127], ["N", 0.6653, 0.1638, 0.0135], ["N", 0.8356, 0.5038, 0.014], ["N", 0.0016, 0.8339, 0.0127], ["N", 0.9985, 0.3348, 0.0114], ["Ga", 0.1661, 0.6663, 0.0522], ["Ga", 0.3332, 0.9996, 0.0526], ["Ga", 0.1669, 0.1676, 0.0529], ["Ga", 0.3332, 0.4999, 0.0527], ["Ga", 0.5005, 0.8334, 0.0523], ["Ga", 0.4995, 0.3338, 0.0531], ["Ga", 0.6672, 0.6673, 0.0525], ["Ga", 0.8338, 0.0009, 0.0524], ["Ga", 0.6667, 0.1655, 0.0529], ["Ga", 0.8347, 0.5014, 0.0531], ["Ga", 0.0003, 0.8333, 0.0526], ["Ga", 0.9997, 0.3336, 0.0517], ["N", 0.0, 0.5, 0.0658], ["N", 0.1667, 0.8333, 0.0658], ["N", 0.0, 0.0, 0.0658], ["N", 0.1667, 0.3333, 0.0658], ["N", 0.3333, 0.6667, 0.0658], ["N", 0.3333, 0.1667, 0.0658], ["N", 0.5, 0.5, 0.0658], ["N", 0.6667, 0.8333, 0.0658], ["N", 0.5, 0.0, 0.0658], ["N", 0.6667, 0.3333, 0.0658], ["N", 0.8333, 0.6667, 0.0658], ["N", 0.8333, 0.1667, 0.0658], ["Ga", 0.0, 0.5, 0.1055], ["Ga", 0.1667, 0.8333, 0.1055], ["Ga", 0.0, 0.0, 0.1055], ["Ga", 0.1667, 0.3333, 0.1055], ["Ga", 0.3333, 0.6667, 0.1055], ["Ga", 0.3333, 0.1667, 0.1055], ["Ga", 0.5, 0.5, 0.1055], ["Ga", 0.6667, 0.8333, 0.1055], ["Ga", 0.5, 0.0, 0.1055], ["Ga", 0.6667, 0.3333, 0.1055], ["Ga", 0.8333, 0.6667, 0.1055], ["Ga", 0.8333, 0.1667, 0.1055], ["N", 0.1667, 0.6667, 0.1185], ["N", 0.3333, 1.0, 0.1185], ["N", 0.1667, 0.1667, 0.1185], ["N", 0.3333, 0.5, 0.1185], ["N", 0.5, 0.8333, 0.1185], ["N", 0.5, 0.3333, 0.1185], ["N", 0.6667, 0.6667, 0.1185], ["N", 0.8333, 1.0, 0.1185], ["N", 0.6667, 0.1667, 0.1185], ["N", 0.8333, 0.5, 0.1185], ["N", 0.0, 0.8333, 0.1185], ["N", 1.0, 0.3333, 0.1185], ["Ga", 0.1667, 0.6667, 0.1583], ["Ga", 0.3333, 1.0, 0.1583], ["Ga", 0.1667, 0.1667, 0.1583], ["Ga", 0.3333, 0.5, 0.1583], ["Ga", 0.5, 0.8333, 0.1583], ["Ga", 0.5, 0.3333, 0.1583], ["Ga", 0.6667, 0.6667, 0.1583], ["Ga", 0.8333, 1.0, 0.1583], ["Ga", 0.6667, 0.1667, 0.1583], ["Ga", 0.8333, 0.5, 0.1583], ["Ga", 0.0, 0.8333, 0.1583], ["Ga", 1.0, 0.3333, 0.1583], ["N", 0.0, 0.5, 0.1713], ["N", 0.1667, 0.8333, 0.1713], ["N", 0.0, 0.0, 0.1713], ["N", 0.1667, 0.3333, 0.1713], ["N", 0.3333, 0.6667, 0.1713], ["N", 0.3333, 0.1667, 0.1713], ["N", 0.5, 0.5, 0.1713], ["N", 0.6667, 0.8333, 0.1713], ["N", 0.5, 0.0, 0.1713], ["N", 0.6667, 0.3333, 0.1713], ["N", 0.8333, 0.6667, 0.1713], ["N", 0.8333, 0.1667, 0.1713], ["Ga", 0.0, 0.5, 0.2111], ["Ga", 0.1667, 0.8333, 0.2111], ["Ga", 0.0, 0.0, 0.2111], ["Ga", 0.1667, 0.3333, 0.2111], ["Ga", 0.3333, 0.6667, 0.2111], ["Ga", 0.3333, 0.1667, 0.2111], ["Ga", 0.5, 0.5, 0.2111], ["Ga", 0.6667, 0.8333, 0.2111], ["Ga", 0.5, 0.0, 0.2111], ["Ga", 0.6667, 0.3333, 0.2111], ["Ga", 0.8333, 0.6667, 0.2111], ["Ga", 0.8333, 0.1667, 0.2111], ["N", 0.1667, 0.6667, 0.2241], ["N", 0.3333, 1.0, 0.2241], ["N", 0.1667, 0.1667, 0.2241], ["N", 0.3333, 0.5, 0.2241], ["N", 0.5, 0.8333, 0.2241], ["N", 0.5, 0.3333, 0.2241], ["N", 0.6667, 0.6667, 0.2241], ["N", 0.8333, 1.0, 0.2241], ["N", 0.6667, 0.1667, 0.2241], ["N", 0.8333, 0.5, 0.2241], ["N", 0.0, 0.8333, 0.2241], ["N", 1.0, 0.3333, 0.2241], ["H", 0.3333, 1.0, 0.2448], ["H", 0.1667, 0.1667, 0.2448], ["H", 0.3333, 0.5, 0.2448], ["H", 0.5, 0.8333, 0.2448], ["H", 0.6667, 0.6667, 0.2448], ["H", 0.6667, 0.1667, 0.2448], ["H", 0.8333, 0.5, 0.2448], ["H", 0.0, 0.8333, 0.2448], ["H", 1.0, 0.3333, 0.2448], ["O", 0.2982, 0.4844, 0.6931], ["Zn", 0.3998, 0.1421, 0.8443], ["Zr", 0.3356, 0.5838, 0.8293], ["O", 0.327, 0.1564, 0.9642], ["Zn", 0.1631, 0.6554, 0.9447], ["O", 0.1635, 0.8287, 0.9606], ["Zn", 0.3563, 0.5171, 0.9428], ["O", 0.1986, 0.98, 0.7128], ["O", 0.0138, 0.641, 0.8502], ["Zn", 0.1642, 0.6852, 0.7801], ["O", 0.6886, 0.8528, 0.9611], ["Zn", 0.8516, 0.0993, 0.6768], ["O", 0.6766, 0.3196, 0.7601], ["O", 0.6114, 0.8305, 0.8665], ["O", 0.4225, 0.6153, 0.7548], ["O", 0.8151, 0.4842, 0.8077], ["Zn", 0.6589, 0.6774, 0.9459], ["O", 0.4584, 0.2786, 0.8727], ["O", 0.4695, 0.9675, 0.9021], ["Zn", 0.7153, 0.1556, 0.8231], ["O", 0.9831, 0.8327, 0.9056], ["Zn", 0.0204, 0.2168, 0.7426], ["Zn", 0.3449, 0.3231, 0.622], ["O", 0.0248, 0.1027, 0.9151], ["O", 0.591, 0.5975, 0.6572], ["Zn", 0.9183, 0.842, 0.6797], ["Zn", 0.6, 0.4139, 0.7419], ["Zn", 0.2869, 0.1609, 0.7294], ["Zr", 0.6669, 0.4828, 0.6342], ["Zn", 0.8427, 0.8522, 0.6256], ["O", 0.5555, 0.9803, 0.7733], ["O", 0.4898, 0.9922, 0.9611], ["Zn", 0.8855, 0.0533, 0.9438], ["Zn", 0.4615, 0.4393, 0.6814], ["O", 0.6269, 0.2803, 0.9178], ["Zn", 0.8372, 0.6226, 0.8349], ["O", 0.4701, 0.3902, 0.7938], ["Zn", 0.3255, 0.3582, 0.8746], ["Zr", 0.8012, 0.4851, 0.9396], ["O", 0.6663, 0.8432, 0.6089], ["O", 0.4502, 0.3621, 0.717], ["Zn", 0.2164, 0.899, 0.6783], ["O", 0.4688, 0.3221, 0.6505], ["O", 0.9931, 0.2809, 0.6542], ["O", 0.807, 0.1513, 0.9605], ["O", 0.8299, 0.4891, 0.6506], ["Zn", 0.1937, 0.8121, 0.8403], ["O", 0.9978, 0.5897, 0.7564], ["O", 0.9057, 0.7497, 0.7114], ["Zn", 0.0131, 0.1858, 0.6227], ["Zn", 0.5084, 0.8322, 0.9474], ["Zn", 0.4736, 0.148, 0.6302], ["O", 0.5076, 0.5176, 0.9637], ["Zr", 0.4972, 0.8173, 0.7463], ["Zr", 0.5076, 0.6809, 0.6301], ["O", 0.2073, 0.8784, 0.8033], ["Zr", 0.4234, 0.7858, 0.8869], ["Zn", 0.5125, 0.9474, 0.6758], ["Zn", 0.0442, 0.9205, 0.797], ["O", 0.4714, 0.8374, 0.7079], ["Zn", 0.0766, 0.6275, 0.8853], ["O", 0.8539, 0.7737, 0.8106], ["Zn", 0.616, 0.3436, 0.7963], ["O", 0.4982, 0.7033, 0.9176], ["O", 0.6846, 0.0821, 0.6615], ["O", 0.2123, 0.3759, 0.8241], ["O", 0.0525, 0.839, 0.6526], ["Zn", 0.308, 0.6695, 0.6901], ["O", 0.225, 0.9882, 0.8572], ["O", 0.2286, 0.6797, 0.9077], ["O", 0.8444, 0.1833, 0.6071], ["Zr", 0.0344, 0.1893, 0.8323], ["O", 0.3433, 0.368, 0.9163], ["O", 0.9836, 0.5187, 0.9606], ["Zn", 0.3408, 0.834, 0.625], ["O", 0.1477, 0.2078, 0.8662], ["O", 0.0001, 0.5168, 0.6087], ["O", 0.6884, 0.3375, 0.9671], ["O", 0.1032, 0.113, 0.8025], ["O", 0.4169, 0.7508, 0.6556], ["O", 0.1678, 0.5809, 0.8089], ["O", 0.1658, 0.7168, 0.6978], ["Zn", 0.3243, 0.9963, 0.9446], ["O", 0.5058, 0.0044, 0.6071], ["Zn", 0.9037, 0.3693, 0.6351], ["O", 0.187, 0.3378, 0.9624], ["O", 0.2609, 0.0722, 0.9134], ["Zn", 0.76, 0.0415, 0.7742], ["O", 0.7326, 0.6665, 0.8606], ["O", 0.5031, 0.5115, 0.607], ["O", 0.6748, 0.5699, 0.9155], ["O", 0.3915, 0.5518, 0.8674], ["O", 0.9317, 0.9784, 0.8532], ["O", 0.0037, 0.01, 0.6076], ["O", 0.3241, 0.7469, 0.8503], ["Zn", 0.4538, 0.1284, 0.8966], ["Zr", 0.0875, 0.7804, 0.729], ["Zn", 0.861, 0.6373, 0.7788], ["O", 0.7723, 0.0162, 0.8143], ["O", 0.8466, 0.9336, 0.6598], ["Zn", 0.0014, 0.8395, 0.9446], ["O", 0.3504, 0.1301, 0.7647], ["O", 0.8348, 0.6676, 0.9615], ["O", 0.5314, 0.1446, 0.8168], ["O", 0.9002, 0.2327, 0.7669], ["Zn", 0.3413, 0.4527, 0.7325], ["O", 0.1731, 0.8215, 0.6069], ["Zr", 0.2025, 0.1944, 0.9385], ["Zn", 0.5232, 0.3774, 0.9109], ["O", 0.9887, 0.1804, 0.7051], ["O", 0.2974, 0.8256, 0.7551], ["O", 0.9056, 0.2813, 0.8338], ["Zr", 0.3891, 0.0017, 0.7828], ["Zr", 0.0821, 0.0103, 0.882], ["Zr", 0.7349, 0.8387, 0.8351], ["O", 0.3577, 0.6766, 0.6055], ["Zn", 0.1527, 0.974, 0.6232], ["Zn", 0.1162, 0.3393, 0.6848], ["Zn", 0.812, 0.7922, 0.7415], ["Zn", 0.8417, 0.6602, 0.8905], ["Zn", 0.2789, 0.2555, 0.7861], ["O", 0.7094, 0.8856, 0.7486], ["O", 0.6331, 0.3229, 0.6084], ["O", 0.1887, 0.3276, 0.6074], ["Zn", 0.5814, 0.647, 0.885], ["O", 0.0191, 0.0082, 0.9632], ["O", 0.9953, 0.8343, 0.7613], ["O", 0.2116, 0.2728, 0.7484], ["O", 0.3309, 0.6659, 0.9624], ["O", 0.8161, 0.6704, 0.6101], ["Zn", 0.6496, 0.1685, 0.9461], ["O", 0.5347, 0.6892, 0.8136], ["O", 0.3155, 0.141, 0.6076], ["O", 0.6937, 0.6024, 0.7581], ["Zn", 0.8716, 0.3875, 0.7613], ["Zn", 0.9811, 0.4749, 0.8245], ["Zn", 0.6794, 0.0361, 0.6243], ["O", 0.3756, 0.983, 0.655], ["Zn", 0.9945, 0.6664, 0.6294], ["Zn", 0.5455, 0.5849, 0.7826], ["O", 0.906, 0.5342, 0.9053]]}, "definitions": "The barrier for holes is the channel's valence edge less the insulator's, and that for electrons is the insulator's conduction edge less the channel's. By our own rule, the glass's valence edge passes over one filled level for every 20 anions, which in oxides usually puts it 0.2 to 0.7 eV under the highest, and with nitrogen can put it further. Its conduction edge passes over up to as many empty levels that are spread over fewer than ten atoms.", "run_times": ["r²SCAN and HSE06 on the channel's crystal (4 atoms): 11 s on 16 vCPUs (Intel Xeon).", "melt, quench and vibrations of the glass with PET-MAD, 6 runs (132 atoms): 3,112 to 4,442 s each on 4 vCPUs (AMD EPYC).", "r²SCAN relaxation of the glass in the DFT code, 6 runs (132 atoms): 168 to 598 s each on 16 vCPUs (AMD EPYC).", "levels of the glass in the DFT code, once with HSE06 and twice with dielectric-dependent PBE0, 6 runs (132 atoms): 470 to 1,193 s each on 16 vCPUs (AMD EPYC, Intel Xeon).", "melt and quench of the insulator on the channel with PET-MAD, 10 runs (309 atoms): 808 to 10,649 s each on 16 vCPUs (AMD EPYC, Intel Xeon).", "r²SCAN relaxation of the stack in the DFT code, 10 runs (399 atoms): 396 to 1,175 s each on 16 vCPUs (AMD EPYC, Intel Xeon)."]}